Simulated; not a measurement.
{"step": "SiHF* → SiF* + H*", "face": "C54-TiSi₂(131)", "about": "Part of a network of reactions for the thermal atomic layer deposition of TiSi2 on itself. The slab was cut from the crystal at rev-vdW-DF2's lattice (a = 4.805, b = 8.267, c = 8.541 Å), and is 7.5 Å thick, with its lowest 50% of atoms held and Si and Ti outermost. In rev-vdW-DF2 its surface energy is 10% above that of the lowest face that was tried, (111), at chemical potentials midway between those of the film's equilibria with its two neighbouring solids. In rev-vdW-DF2's tests of this slab with Cl, CO and an adatom, a finer k-mesh than the energies' moved an energy of adsorption by up to 0.01 eV (0.8%), a wider cell (where the site was the same) by 0.008 eV (0.5%), and more held layers by 0.01 eV (0.7%), where the percentages are of those energies' mean size. By rev-vdW-DF2's static energies this ending would take up more Si even at the film's Si-poor limit, so a lone fragment here binds to a face that would probably be partly covered. The film is taken to be this form of the crystal, though it may grow in another, or be amorphous.", "method": "Plane-wave PAW DFT in our DFT code. rev-vdW-DF2 made the structures and vibrations, from starts that learned potentials proposed, and r²SCAN+rVV10, optB88-vdW and RPBE are single points on those structures. optB88-vdW is close kin to rev-vdW-DF2, so their agreement shows little, and RPBE has no dispersion, so it binds large fragments too weakly. A star marks what is adsorbed. Each fragment is alone in its cell on a clean face, where a film that grows is crowded and rough. Energies are electronic, with no zero-point energy unless they say so. The slab is Ti24Si48, with its lowest 36 atoms held, in a cell of 1.11 nm² by 22.5 Å, with a dipole correction. Its k-mesh is 2×2 shifted for structures and 3×3 shifted for energies, which are extrapolated from a Gaussian smearing of 0.2 eV. Each energy had a search for lower electronic states. rev-vdW-DF2's also tested for a magnet, and the other methods have spin only where it found one. Wavenumbers are with the slab held still, so by the reduced mass the stretch of a bond to one of its atoms is too low, by up to about half where that atom is much the lighter. Reactants and products are each at their lowest found, and apart, from runs that aren't among those timed here. Atoms count as bonded within 1.22 times the sum of their covalent radii plus 0.1 Å, and hollows of different stacking aren't told apart.", "search": "The learned potential PET-MAD began 18 scans and 40 guesses with the bonds half made, and refined the lowest, which it also tried at 24 other places. Another learned potential climbed from 32 copies of the lowest tops. DFT tried 2 of the lowest paths, and a lower one may exist. Moves between sites and conformers are taken to be faster than the step. One calculator jumped between all these structures, which is the likely cause of any warning on its trajectory's energy.", "known_errors": ["Against 15 barriers of small molecules on Ru, Rh, Ir and NiAl, derived from measurements (three are those of functionals that match molecular beams, one of them RPBE), the mean absolute error was 0.41 eV (46% of the mean size) in rev-vdW-DF2, 0.50 (55%) in r²SCAN+rVV10, 0.35 (39%) in optB88-vdW and 0.16 (18%) in RPBE. On average rev-vdW-DF2 put the 7 from the gas 0.56 eV (77%) too low, the 5 splittings on the surface 0.29 eV (31%) too low and the 3 recombinations 0.28 eV (22%) too high. In rev-vdW-DF2, 29 differences between them of over 0.2 eV (0.87 on average) were 58% off, and 86% had the right sign. So rev-vdW-DF2 missed our pass mark (0.2 eV and 25%, with differences under 50% off and 85% right in sign). RPBE met it. Trends between faces are barely tested. No measured case had a halogen, a precursor or a large ligand, or was on Mo or a silicide.", "A random 162 steps were searched again on PET-MAD alone, about three times as hard and from another seed. In rev-vdW-DF2 its top was over 0.1 eV lower (about 14% of a typical barrier) in 24, and that much higher in 11. Only 10 of the lower ones were converged saddles that lead to the products, and those were at most 0.5 eV lower.", "As a test of the program alone, VASP made r²SCAN+rVV10 single points on the same structures for 1099 steps of smaller fragments without spin. Its barriers differed from our DFT code's by a mean 0.004 eV (0.6% of their mean size), and by at most 0.03."], "outcome": "The top is a saddle that was converged on DFT's forces, with a negative curvature along its mode. DFT relaxations from its two sides gave the structures before and after it. Those could stop at 0.05 eV/Å, so either may be a shelf and no true minimum.", "top_above_the_reactants_eV": {"rev-vdW-DF2": 0.39, "r²SCAN+rVV10": 0.46, "optB88-vdW": 0.42, "RPBE": 0.4, "range": "0.07 eV, 17% of their mean size (0.07 eV without RPBE)"}, "reaction_energy_eV": {"rev-vdW-DF2": 0.15, "r²SCAN+rVV10": 0.21, "optB88-vdW": 0.16, "RPBE": 0.18, "range": "0.06 eV, 34% of their mean size (0.06 eV without RPBE)", "signs": "agree"}, "rates": {"about": "By transition-state theory, at kT/h over the highest in free energy of the top and the two sides, with no tunnelling, diffusion or count of equivalent paths. Where two fragments meet, a constant is per site, and is to be multiplied by both coverages. The adsorbate's atoms vibrate harmonically on a rigid slab, with imaginary modes and those under 50 cm⁻¹ raised to that, which understates the entropy of what is loosely bound.", "°C": [200, 300, 400], "forward": {"rev-vdW-DF2_zero_point_change_to_the_top_eV": -0.08, "rev-vdW-DF2_prefactor_over_the_top_at_300_°C_per_s": "1.2e+13", "log10_rate_constant_per_s": {"rev-vdW-DF2": [9.7, 10.3, 10.8], "r²SCAN+rVV10": [9.0, 9.8, 10.3], "optB88-vdW": [9.3, 10.1, 10.6], "RPBE": [9.6, 10.3, 10.8], "range": [0.7, 0.5, 0.5], "range_without_RPBE": [0.7, 0.5, 0.5]}}, "backward": {"rev-vdW-DF2_zero_point_change_to_the_top_eV": -0.05, "rev-vdW-DF2_prefactor_over_the_top_at_300_°C_per_s": "9.3e+12", "log10_rate_constant_per_s": {"rev-vdW-DF2": [10.9, 11.3, 11.6], "r²SCAN+rVV10": [10.8, 11.2, 11.5], "optB88-vdW": [10.6, 11.1, 11.4], "RPBE": [11.1, 11.5, 11.7], "range": [0.5, 0.4, 0.3], "range_without_RPBE": [0.3, 0.2, 0.2]}}}, "in_rev-vdW-DF2": {"apart": {"SiHF*": "Si to 3 Si and 2 Ti; H to 1 Ti", "SiF*": "Si to 3 Si and 2 Ti", "H*": "H to 2 Ti"}, "along_the_path": {"before": {"eV_against_the_top_on_the_structures_mesh": -0.4, "parting_Si2–H3_Å": 1.66, "bonded": "Si to 3 Si and 2 Ti; H to 1 Ti"}, "top": {"eV_against_the_top_on_the_structures_mesh": 0.0, "parting_Si2–H3_Å": 2.17, "bonded": "Si to 3 Si and 2 Ti; H to 1 Ti"}, "after": {"eV_against_the_top_on_the_structures_mesh": -0.23, "parting_Si2–H3_Å": 2.84, "bonded": "Si to 3 Si and 2 Ti; H to 2 Ti"}}, "at_the_top": {"bonds_to_the_slab_Å": {"Si2–Si(s)": [2.37, 2.4, 2.56], "Si2–Ti(s)": [2.71, 2.83], "H3–Ti(s)": [1.83]}, "own_bonds_Å": {"F1–Si2": 1.62}, "bader_charge_e": -0.67, "bader_charges_e": {"F1": -0.87, "Si2": 0.64, "H3": -0.45}, "work_function_eV": {"clean": 4.38, "with_it": 4.8}, "d_band_centre_of_the_bonded_atoms_when_clean_eV": 0.95, "largest_move_of_a_slab_atom_Å": 0.26, "wavenumbers_cm-1": "610i 93 111 209 217 288 572 811 1342", "structure_Å": "F1 0.00 0.00 2.67; Si2 0.18 0.15 1.06; H3 2.28 -0.41 1.16; Si(s) 1.07 -1.02 -0.83; Si(s) -1.81 0.29 -0.53; Si(s) -0.07 2.28 0.04; Ti(s) 2.53 0.96 -0.04; Ti(s) -1.09 -2.10 -0.09"}}, "run_times": ["a search for a fragment's poses with the learned potential PET-MAD (75 atoms): 260 s on 16 vCPUs (Intel Xeon).", "a search for a step's saddles with the learned potential PET-MAD (75 atoms): 466 s on 16 vCPUs (AMD EPYC).", "rev-vdW-DF2 search for a saddle and its ends in our DFT code, with the learned potential PET-MAD choosing the steps (75 atoms): 570 s on 16 vCPUs (Intel Xeon).", "rev-vdW-DF2 relaxation of a slab in our DFT code (72 atoms): 31 s on 16 vCPUs (AMD EPYC).", "rev-vdW-DF2 single point on a slab in our DFT code, with a search for lower electronic states, 3 runs (72 to 75 atoms): 17 to 180 s each on 16 vCPUs (AMD EPYC, Intel Xeon).", "r²SCAN+rVV10 single point on a slab in our DFT code, with a search for lower electronic states, 2 runs (72 to 75 atoms): 97 to 138 s each on 16 vCPUs (AMD EPYC).", "optB88-vdW single point on a slab in our DFT code, with a search for lower electronic states, 2 runs (72 to 75 atoms): 41 to 42 s each on 16 vCPUs (AMD EPYC).", "RPBE single point on a slab in our DFT code, with a search for lower electronic states, 2 runs (72 to 75 atoms): 29 to 38 s each on 16 vCPUs (AMD EPYC, Intel Xeon).", "searches for saddles and their ends with a learned potential, and not DFT (75 atoms): 21 s on one shared H100.", "rev-vdW-DF2 force constants of an adsorbate by finite differences in our DFT code (75 atoms): 213 s on 16 vCPUs (AMD EPYC)."]}